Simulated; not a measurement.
{"formula": "Bi2SbTe3", "space_group": "P-3m1", "property": "plasma frequency and Fermi velocity", "method": {"name": "r²SCAN+rVV10", "program": "The DFT code and BoltzTraP2 26.3.1", "known_error": "In our tests on 28 metals, its plasma frequencies missed the measured ones by 13% in the median and were mostly too high, most of all in the magnets Fe and FeSn, at 1.7 and 2.6 times the measured."}, "notes": ["The sums over the Fermi surface are at 300 K, without spin–orbit coupling. The plasma frequency is Drude's, unscreened. All electrons are taken to have one mean free path λ, which isn't calculated. Correlations that make electrons heavier are left out."], "caution": "Some of these results are doubtful; see the notes after them.", "values": {"plasma_frequency_eV": 0.46, "rms_fermi_velocity_1e5_m_per_s": 3.58, "resistivity_times_mean_free_path_1e-16_ohm_m2": 902, "lowest_plasma_frequency_eV": 0.31, "highest_plasma_frequency_eV": 0.52, "resistivity_times_mean_free_path_along_best_axis_1e-16_ohm_m2": 728, "resistivity_times_mean_free_path_along_worst_axis_1e-16_ohm_m2": null}, "structure": {"cell": {"a": 4.379, "c": 24.576}, "sites": [["Bi", "2d", "1/3", "2/3", 0.0341], ["Bi", "2d", "1/3", "2/3", 0.7869], ["Sb", "2c", 0, 0, 0.3745], ["Te", "2c", 0, 0, 0.142], ["Te", "2d", "1/3", "2/3", 0.2955], ["Te", "2d", "1/3", "2/3", 0.5587]], "relaxed_in": "r²SCAN+rVV10", "starting_structure": "a calculated one from the Open Quantum Materials Database"}, "ground_state": {"method": "r²SCAN+rVV10", "program": "dft", "energy_above_hull_meV_per_atom": 58, "magnetic_order": "none"}, "notes_on_the_results": {"notes": ["The plasma frequency is 0.52 eV in the ab plane and 0.31 along c, with a root mean square of 0.46. On their own k-mesh, these sums have 0.021 states per eV and atom at the Fermi level.", "The resistivity times λ is 728 × 10⁻¹⁶ Ω m² in the ab plane and 1700 along c, with a harmonic mean of 902. A product of over 999 isn't given as a value, since it is only rough, and the k-mesh's noise can make it far too low.", "These figures aren't quite converged: between the two densest k-meshes that were used, the lowest, the middle and the highest plasma frequency differ by 0.01, 0.02 and 0.02 eV, and their root mean square by 4%.", "A check of the slopes at some points suggests that the interpolation makes the plasma frequency about 4% too low.", "In this method it has few carriers, whose number rests on a slight overlap of the bands, so these figures are only rough.", "The remaining notes are on the crystal's structure and ground state.", "Another structure of this formula, one from OQMD in space group P-3m1 too but with its atoms arranged differently, lies 51 meV per atom below the crystal.", "The ground state's bands, in r²SCAN+rVV10, touch or overlap only slightly, and that functional can close a real gap.", "Spin–orbit coupling takes the ground state's density of states at the Fermi level from 0.03 to 0.05 per eV per atom."]}, "run_times": {"this_property": ["r²SCAN+rVV10 single point with band energies, 20 runs (12 atoms, 98 k-points): from 7 s (bands at 27 k-points) to 89 s (bands at 1,403 k-points) on 16 vCPUs (AMD EPYC), summing to 16 min.", "BoltzTraP2, band interpolation and Boltzmann transport, 5 runs (12 atoms): from 3 s (6 bands, 27 irreducible k-points) to 9 s (7 bands, 1,117 irreducible k-points) on 4 vCPUs (AMD EPYC), summing to 23 s.", "BoltzTraP2, band interpolation and Boltzmann transport, 2 runs (12 atoms, 7 bands): 38 s (3,186 irreducible k-points) and 6.5 min (8,422 irreducible k-points) on 32 vCPUs.", "Together these used 8.1 vCPU-hours."]}}